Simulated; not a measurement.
{"guest": "Sc", "face": "Cu(111)", "about": "Sc in place of Cu, from the face inwards. That bears on whether it gathers at the face of a growing film of Cu, or is buried in it.", "method": "Plane-wave PAW DFT in VASP 6.6.1, with its usual datasets at 450 eV. rev-vdW-DF2 made the structures, from the proposals of the learned potential PET-MAD. RPBE, BEEF-vdW and r²SCAN+rVV10 are single points on those, with all lengths scaled to each one's own lattice. The face is an ideal one, in a small cell with no other defect, and energies are electronic unless they say otherwise. The slab is Cu54, 10.4 Å thick with its lowest 18 atoms held, in a cell of 0.51 nm² by 23.9 Å. Its k-mesh is 3×3 for structures and 7×7 for energies, which are extrapolated from a Gaussian smearing of 0.2 eV, and have a dipole correction. The slab's runs have no spin, and each state was tested for a magnet from one start in rev-vdW-DF2. Against rev-vdW-DF2's, lengths are +2.0% in RPBE, +1.6% in BEEF-vdW, -1.0% in r²SCAN+rVV10. The guest is counted from solid Sc, and the atom that it replaces from solid Cu.", "search": "One Cu atom was replaced in each of 3 of its planes. At each site, PET-MAD relaxed 32 starts up to 1.5 Å off the site, and DFT the lowest one or two that stayed within 2.4 Å of it and left the other atoms on theirs. Any structure in which whole planes of the film had slid was set aside, even if lower, since these values are for the unfaulted film. The guest may be lower between the atoms, on top of the face, or where a neighbour has filled the site, none of which is sought here, and nor is any barrier.", "known_errors": ["Our check against measurements, mostly quoted ones, had only lone atoms in pure metals, with no halogen and only two on a lattice site. It added the interstitials' zero-point energies. For the deepest H's energy against the enthalpy of solution in the bulk, in 14 cases (H), rev-vdW-DF2 was off by a mean 0.11 eV (24% of their mean size), and by 21% in the changes between them, which met our mark. The first figure is 42% in RPBE, 52% in BEEF-vdW and 23% in r²SCAN+rVV10. For the face's state against the deepest, beside the enthalpy of segregation, in 15 cases (C, S, Si and H), rev-vdW-DF2 was off by a mean 0.29 eV (23% of their mean size), and by 56% in the changes between them, which missed our mark. The first figure is 25% in RPBE, 25% in BEEF-vdW and 30% in r²SCAN+rVV10. Those on a lattice site were off by 0.70 eV (50%) and 0.75 eV (79%), against measurements that we had marked beforehand as weak.", "In random samples, the differences between a case's states and tops moved by a mean 0.01 eV (1% of their mean size) and at most 0.10 eV, in 174 cases, with two more k-points each way in rev-vdW-DF2. Lone atoms' formation energies then moved by a mean 0.01 eV (1% of their mean size) and at most 0.14 eV, in 171 cases. The Bader charges' grid wasn't tested.", "Our DFT code, a second code with its own datasets, differed on the energies between states and tops by a mean 0.02 eV (1% of their mean size) and at most 0.14 eV, in 122 cases, and in r²SCAN+rVV10 by a mean 0.02 eV (1% of their mean size) and at most 0.15 eV, in 122 cases. It didn't repeat the formation energies.", "On lattice sites, a larger slab moved those differences in rev-vdW-DF2 by a mean 0.11 eV (13% of their mean size) and at most 0.53 eV, in 18 cases, and the formation energies by a mean 0.09 eV (5% of their mean size) and at most 0.59 eV, in 20 cases.", "Between the atoms, a larger slab moved those differences in rev-vdW-DF2 by a mean 0.08 eV (4% of their mean size) and at most 0.37 eV, in 9 cases, and the formation energies by a mean 0.05 eV (4% of their mean size) and at most 0.20 eV, in 9 cases.", "With three times the starts, on the same potential, 1 of 119 states and 1 of 15 tops were new or over 0.05 eV lower."], "sites": [{"site_under_the_outermost_atoms_Å": 0.0, "the_guest_lies": "in the site", "formation_energy_eV": {"rev-vdW-DF2": -0.68, "RPBE": -0.47, "BEEF-vdW": -0.49, "r²SCAN+rVV10": -0.7, "range": "0.23 eV, 39% of their mean size", "signs": "agree"}, "energy_over_that_at_4.1_Å_eV": {"rev-vdW-DF2": -0.46, "RPBE": -0.3, "BEEF-vdW": -0.25, "r²SCAN+rVV10": -0.7, "range": "0.45 eV, 105% of their mean size", "signs": "agree"}, "in_rev-vdW-DF2": {"move_off_the_site_Å": 0.53, "height_over_the_clean_face's_outermost_atoms_Å": 0.53, "nearest_neighbours_Å": {"Cu": [2.64, 2.64, 2.64, 2.64, 2.64, 2.64, 2.95, 2.95, 2.95]}, "bader_charge_e": 1.38, "largest_move_of_a_film_atom_Å": 0.05, "it_and_its_neighbours_Å": "Sc 0.00 0.00 0.53; Cu -1.29 2.24 -0.02; Cu 1.29 2.24 -0.02; Cu 2.59 0.00 -0.02; Cu 1.30 -2.24 -0.02; Cu -2.59 0.00 -0.02; Cu -1.30 -2.24 -0.02; Cu 0.00 -1.45 -2.04; Cu -1.26 0.73 -2.04; Cu 1.26 0.73 -2.04"}}, {"site_under_the_outermost_atoms_Å": 2.1, "the_guest_lies": "in the site", "formation_energy_eV": {"rev-vdW-DF2": -0.34, "RPBE": -0.27, "BEEF-vdW": -0.32, "r²SCAN+rVV10": -0.13, "range": "0.21 eV, 79% of their mean size", "signs": "agree"}, "energy_over_that_at_4.1_Å_eV": {"rev-vdW-DF2": -0.12, "RPBE": -0.1, "BEEF-vdW": -0.09, "r²SCAN+rVV10": -0.13, "range": "0.04 eV, 36% of their mean size", "signs": "agree"}, "in_rev-vdW-DF2": {"move_off_the_site_Å": 0.17, "height_over_the_clean_face's_outermost_atoms_Å": -1.89, "nearest_neighbours_Å": {"Cu": [2.6, 2.6, 2.6, 2.6, 2.6, 2.6, 2.61, 2.61, 2.61, 2.72, 2.72, 2.72]}, "bader_charge_e": 1.39, "largest_move_of_a_film_atom_Å": 0.24, "it_and_its_neighbours_Å": "Sc 0.00 0.00 -1.89; Cu 1.30 -2.24 -2.03; Cu -1.31 -2.24 -2.03; Cu 1.29 2.25 -2.03; Cu 2.59 0.00 -2.03; Cu -1.29 2.25 -2.03; Cu -2.59 0.00 -2.02; Cu 1.31 -0.75 0.24; Cu -1.31 -0.75 0.24; Cu 0.00 1.51 0.24; Cu 0.00 -1.49 -4.16; Cu 1.29 0.75 -4.16; Cu -1.30 0.75 -4.16"}}, {"site_under_the_outermost_atoms_Å": 4.1, "the_guest_lies": "in the site", "formation_energy_eV": {"rev-vdW-DF2": -0.22, "RPBE": -0.17, "BEEF-vdW": -0.24, "r²SCAN+rVV10": 0.0, "range": "0.24 eV, 152% of their mean size", "signs": "too near zero to tell"}, "in_rev-vdW-DF2": {"move_off_the_site_Å": 0.08, "height_over_the_clean_face's_outermost_atoms_Å": -4.06, "nearest_neighbours_Å": {"Cu": [2.59, 2.59, 2.59, 2.6, 2.6, 2.6, 2.64, 2.64, 2.64, 2.66, 2.66, 2.66]}, "bader_charge_e": 1.37, "largest_move_of_a_film_atom_Å": 0.16, "it_and_its_neighbours_Å": "Sc 0.00 0.00 -4.06; Cu 1.30 -2.25 -4.10; Cu 2.59 0.00 -4.10; Cu -1.30 -2.24 -4.10; Cu 1.29 2.25 -4.10; Cu -2.60 0.00 -4.10; Cu -1.30 2.25 -4.10; Cu 1.31 -0.76 -1.91; Cu -1.31 -0.76 -1.91; Cu 0.00 1.52 -1.91; Cu 0.00 -1.50 -6.25; Cu 1.30 0.75 -6.25; Cu -1.30 0.75 -6.25"}}], "run_times": ["rev-vdW-DF2 single points on a crystal at several volumes in VASP, 2 runs (1 to 2 atoms): 406 to 442 s each on 16 vCPUs (AMD EPYC).", "RPBE single points on a crystal at several volumes in VASP, 2 runs (1 to 2 atoms): 24 to 56 s each on 16 vCPUs (AMD EPYC).", "BEEF-vdW single points on a crystal at several volumes in VASP, 2 runs (1 to 2 atoms): 333 to 589 s each on 16 vCPUs (AMD EPYC).", "r²SCAN+rVV10 single points on a crystal at several volumes in VASP, 2 runs (1 to 2 atoms): 81 to 231 s each on 16 vCPUs (AMD EPYC).", "a search with the learned potential PET-MAD, 4 runs (54 atoms): 41 to 56 s each on 16 vCPUs (AMD EPYC, Intel Xeon).", "rev-vdW-DF2 relaxation of a slab in VASP, with the learned potential PET-MAD choosing the steps, 5 runs (54 atoms): 520 to 1,349 s each on 16 vCPUs (AMD EPYC).", "rev-vdW-DF2 single point on a slab in VASP, with Bader's charges by critic2, 4 runs (54 atoms): 702 to 2,002 s each on 16 vCPUs (AMD EPYC, Intel Xeon).", "RPBE, BEEF-vdW and r²SCAN+rVV10 single points on a slab in VASP, 4 runs (54 atoms): 3,817 to 6,125 s each on 16 vCPUs (AMD EPYC).", "rev-vdW-DF2 test for spin in VASP, 4 runs (54 atoms): 940 to 1,741 s each on 16 vCPUs (AMD EPYC, Intel Xeon)."]}